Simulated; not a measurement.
{"formula": "CuO", "space_group": "P4_2/mmc", "property": "band gap", "method": {"name": "HSE06, without phonons or spin–orbit coupling", "program": "dft", "known_error": "In our tests on nine magnetic oxides of copper, HSE06's gap was always wider than the measured one, by 1.4 eV on average."}, "notes": ["Whether the gap is direct is judged in the zone of the magnetic cell, which is twice as large as the crystal's primitive cell and folds its bands.", "Excitations within a partly filled d shell can absorb light far below this gap.", "The remaining notes are on the crystal's structure and ground state.", "A real form can lie above another if it is made at high pressure or temperature. DFT can also misrank two forms, as r²SCAN puts rutile above anatase, and hcp Co above bcc.", "r²SCAN binds monovalent Cu in oxides too weakly against divalent Cu and the metal, by about 0.1 eV for each Cu atom in our test against measurement. So it makes Cu₂O unstable against CuO and Cu, though the real one is stable.", "r²SCAN can choose the wrong magnetic order, or give one to a crystal that really has none."], "caution": "The crystal's structure or ground state is in some doubt; see the notes after the results.", "structure": {"cell": {"a": 2.894, "c": 5.141}, "sites": [["Cu", "2c", 0, 0.5, 0], ["O", "2e", 0, 0, 0.25]], "relaxed_in": "r²SCAN", "starting_structure": "a measured one from the Crystallography Open Database"}, "values": {"band_gap_eV": 2.71, "gap_type": "indirect", "least_direct_gap_eV": 3.09, "sizes_of_the_largest_moments_within_atomic_spheres_μB": {"Cu": 0.71}}, "measured": ["Measured on CuO (monoclinic tenorite, AF1 collinear AFM phase, C2/c): ordered moment 0.68 μB (for Cu, neutron diffraction).", "Measured on CuO (C2/c): ordered moment 0.65 μB (for Cu).", "Measured on CuO (C2/c): ordered moment 0.64 μB (for Cu)."], "ground_state": {"method": "r²SCAN", "program": "dft", "energy_above_hull_meV_per_atom": 9, "band_gap_eV": 0.4, "magnetic_order": "antiferromagnetic"}, "notes_on_the_results": {"notes": ["The remaining notes are on the crystal's structure and ground state.", "Its volume ends 6% larger than in the measured structure from which it began, which is beyond the usual error.", "The crystal's relaxation began in space group C2/c with 4 atoms in the primitive cell, and ended within 0.03 Å of the higher symmetry of space group P4_2/mmc.", "The crystal lies 9 meV per atom above another structure of this formula, one from the Materials Project in space group C2/c. That structure was calculated in its measured magnetic order, which our search of orders doesn't reach."]}, "run_times": {"this_property": ["HSE06 single point with band energies (8 atoms, 75 k-points, bands at 6 k-points, spin-polarised): 1.7 min on 16 vCPUs (AMD EPYC)."]}}